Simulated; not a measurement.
{"formula": "HfNb2B6", "space_group": "P6/mmm", "property": "orbital make-up of the electronic states", "method": {"name": "r²SCAN, with Löwdin's projections of the states", "program": "our DFT code", "known_error": "In our tests on 61 crystals, our DFT code and VASP agreed within 0.05 eV on a centre and 1 point on a share nine times in ten, but another choice of orbitals often changes a share by 10 to 60% of itself, and typically moves a centre by 0.1 eV, or by 0.3 for an early metal's d and 0.7 for a metal's p."}, "notes": ["Our DFT code projects the states on free atoms' orbitals, made orthogonal by Löwdin's method, and our own script averages over energy, so counts and shares are approximate.", "A shell's centre is the mean energy of the middle 80% of its filled states, over all its element's atoms, and its marks are the means around their 10% and 90% points. Its count includes its share of the bonds, so a formally empty shell has one too.", "Energies are from the Fermi level, and states are counted down to −17 eV. A shell may have gaps between its marks, so its centre is a mean and needn't be a level. Weight in a distant band can pull a mark far out, and the centre too.", "Densities of states are of both spins, and are converged to about 5%, except beside narrow peaks and in dips. Those at the Fermi level are averaged over about 0.1 eV, so beside a steep edge they take in its tail.", "The rest of the states lies in shells that aren't named, such as most elements' outer s, or in no orbital, as between the atoms. Most metals' empty p shells aren't projected on, so their neighbours' counts and shares take in part of that weight.", "These states are calculated without spin–orbit coupling, which would split Hf 5d."], "values": {"filled_shells": {"Hf 5d": {"electrons_per_atom": 3.1, "centre_eV": -4.89, "lower_mark_eV": -10.8, "upper_mark_eV": -1.3}, "Nb 4d": {"electrons_per_atom": 4.1, "centre_eV": -4.41, "lower_mark_eV": -9.8, "upper_mark_eV": -0.8}, "B 2p": {"electrons_per_atom": 2.5, "centre_eV": -6.01, "lower_mark_eV": -10.6, "upper_mark_eV": -3.2}}, "states_at_the_fermi_level_per_eV_per_atom": 0.25, "mean_states_per_eV_per_atom_in_ranges_from_the_fermi_level": {"−1.5 to 0 eV": 0.16, "−0.3 to 0 eV": 0.24, "0 to 0.3 eV": 0.31, "0 to 1.5 eV": 0.38}, "shares_at_the_fermi_level_percent": {"Nb 4d": 61, "B 2p": 23, "Hf 5d": 13, "the rest": 3}, "states_at_the_fermi_level_per_eV_per_atom_of_its_element": {"Hf 5d": 0.28, "Nb 4d": 0.68, "B 2p": 0.085}}, "structure": {"cell": {"a": 5.393, "c": 3.371}, "sites": [["Hf", "1a", 0, 0, 0], ["Nb", "2c", "1/3", "2/3", 0], ["B", "6k", 0.3345, 0, 0.5]], "relaxed_in": "r²SCAN", "starting_structure": "a calculated one from the Alexandria database"}, "ground_state": {"method": "r²SCAN", "program": "our DFT code", "energy_above_hull_meV_per_atom": 5, "magnetic_order": "none"}, "notes_on_the_results": {"notes": ["Within 1.5 eV of the Fermi level the density of states, per eV and atom and averaged over about 0.1 eV, is highest (0.50) at +1.15 eV. Within 1.5 eV of the Fermi level it is lowest (0.047) at the lower end of that range."]}, "run_times": {"this_property": ["Our DFT code, r²SCAN single point with density of states (9 atoms, 704 k-points, 3,724-point k-mesh for the density of states): 23 s on 4 vCPUs (AMD EPYC)."]}}